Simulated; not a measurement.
{"title": "Selective deposition: binding and first reactions of FC₆H₄NH₂ [4-fluoroaniline] on bare W(110)", "notation": "A star marks what is bound to the surface.", "series": [{"series": "Selective deposition: FC₆H₄NH₂ [4-fluoroaniline] on each surface", "what_changes": "the surface"}, {"series": "Selective deposition: each inhibitor on bare W(110)", "what_changes": "the inhibitor"}], "method": {"slab": "The slab was cut from the bulk crystal, with 4 atomic layers. The lowest 2 are held at the bulk's places. For this record DFT relaxed all but the 32 held atoms of the slab's 64 (W₆₄), in a periodic cell of 10.95 by 10.95 Å at 109° (1.13 nm²) that is 27.5 Å high.", "dft": "Plane-wave PAW DFT, with a cutoff of 570 eV (around which the plane waves fade out), a 3×3 mesh of k-points centred on Γ, Gaussian smearing of 0.2 eV and a dipole correction. Each gas is one molecule in a box, at the same cutoff. Structures were converged on r²SCAN+rVV10's own forces, to 0.03 eV/Å unless a doubt says otherwise, by our optimiser, in which a learned potential only chooses the next point. Each energy is then a single point with a search for lower electronic states, magnetic ones included. The values in optB88-vdW, rev-vdW-DF2 and RPBE are such single points on r²SCAN+rVV10's structures, and not those methods' own minima or saddles. RPBE has no dispersion term, so can put a state that dispersion binds, as it does a large adsorbed molecule, far too high. The values on a finer k-mesh are single points on the same structures.", "search_for_poses": "Poses of the whole molecule were proposed by the learned potential PET-MAD-S 1.6.0 and another learned potential, from 240 starts and by brief heating. DFT relaxed 6 of the lowest. The bound state is the lowest that stayed whole, of those and of the reactions' own starts, and a lower one may exist.", "search_for_reactions": "The sorts of reaction were chosen by rule, from the molecule's groups and the face's sites. Each was searched with the potential PET-MAD (PET-MAD-S 1.6, learned from r²SCAN without spin), with D3(BJ) added, from many docked starts at a few sites of each kind and from the lowest poses, by climbing from half-made bonds and by driving them. DFT followed the likeliest paths of the likeliest sorts, going by their tops and by how firmly their products are held. A product is its own path's, and a lower one may lie at another site. A saddle has a negative curvature in DFT, and was followed down on both sides. No barrier was searched for between the gas, the bound state and a path's own start. A lower path, or another reaction altogether, may exist.", "warnings": "The optimiser's points go through the program's interface for dynamics, which can warn of a trajectory's energy whenever the search jumps to an unrelated structure. A real change of electronic state at a given structure shows against its single point, and is then listed as a doubt.", "states": "All of these are r²SCAN+rVV10's, unless a key names another method. An atom's number is its place in the cell, and a bonded neighbour is any atom within about 1.3 times the sum of the covalent radii, which at a saddle can be a mere contact. Energies count from the surface before the step, with any arriving gas far away. An imaginary wavenumber is from DFT's curvature along a direction that the optimiser's model gave, so its size is a lower limit. Where a molecule has no bound empty level, its LUMO is a state of its box. A d band's centre is taken from 10 eV below the Fermi level to 5 eV above. The dipole is the whole cell's, and is positive where its positive end is on top. Lists of vibrations hold the other atoms still, and so can give a smaller imaginary one. Positions are those of the molecule and the atoms that hold it, with the vacuum along +z."}, "known_errors": ["This method's transition states missed our check against measurements: r²SCAN+rVV10 put 18 of 19, mostly of small molecules on silicon and metals, lower against the gas than experiments do, and was off by 0.38 eV on average (76% of their mean size, or 3.7 decades in a rate at 250 °C), and rev-vdW-DF2 by 0.30 eV (59%). A second check judged r²SCAN+rVV10's mean errors by pass marks that we fixed beforehand. Its measurements are mostly of small molecules, and its desorptions mostly of weakly bound ones, near 200 K. The 55 free-energy barriers to desorption from metals were 22% off, mostly too high, which passes, but is no better than guessing one value for all (rev-vdW-DF2 was 30% off, mostly too low, and misses). Without Au and Ag r²SCAN+rVV10's error is 32%, which would miss. The 31 on bare oxides and graphite were 18% off, which passes (rev-vdW-DF2 was 29% off, and misses). The 20 prefactors of desorption were 1.5 decades off, mostly too high, which only just passes, but is no better than guessing one value for all. The 16 free-energy barriers to a first reaction on metals were 26% off, mostly too low, which misses (rev-vdW-DF2 was 26% off, mostly too low, and misses). The 14 free-energy barriers to a layer's decomposition on metals were 51% off, mostly too high, which misses, and is no better than guessing one value for all (rev-vdW-DF2 was 50% off, and misses). The worst was four times too high, in a perfect layer that left its fragments no free site, and 3 more layers gave no value. The 10 chances that a precursor reacts at a collision were 4.2 decades off, too high in 8, which misses, and is no better than guessing one value for all (rev-vdW-DF2 was 4.0 decades off, too high in 8, and misses). About half of those references are our estimates from the dose that saturates a face, whereas the calculation is for its best site. The 12 chances that H₂ or CH₄ reacts at a collision with a metal were 1.6 decades off, too high in 12, which passes (rev-vdW-DF2 was 1.0 decades off, too high in 10, and passes). The 43 full layers' densities were 27% off, which misses. On metals the outcome was right for 42 of 43 molecules that react on heating, and 18 of 27 that leave whole, which misses. Another 5 of its slowest cases hadn't ended. No rate was checked for a precursor of Mo, Ru or Hf, on a native oxide, or for any precursor on a layer.", "In r²SCAN+rVV10, 39 bound states moved by 0.02 eV on average (1% of the binding), and by 0.2 eV at most. The tops of 34 fastest reactions moved by 0.11 eV (11% of the barrier): four were lower by 0.1 to 0.5 eV, and three were higher, the worst by 0.8 and 1.2 eV. Once a slower reaction's top fell by 0.5 eV, which made it the fastest. Both searches share their potentials and their rules for sites, so they can miss the same path.", "Outside the rates, energies are electronic ones, extrapolated to no smearing, with no zero-point, thermal or entropy terms and no spin–orbit coupling. They hold for this slab and coverage, and the slab's size wasn't varied for this case.", "The face is one ideal slab, without steps, defects or impurities other than any that its description names, and it carries one such molecule in each cell.", "These are calculated steps on ideal slabs, and no forecast of whether or where a film grows, even where the methods agree. A rule that we built on such steps called 22 of 50 published cases of selective deposition rightly (44%), where always saying “no selectivity” gets 25."], "binding": {"value": {"quantity": "adsorption energy, which is negative where it binds. With its sign turned it's the barrier to desorption, if none lies in the way of adsorption", "eV": {"r²SCAN+rVV10": -3.54, "optB88-vdW": -2.78, "rev-vdW-DF2": -3.06, "RPBE": -1.17, "r²SCAN+rVV10 on a finer k-mesh": -3.46}, "agreement": "The slab's 3 methods with dispersion agree on the sign, and span 0.76 eV, or 21% of r²SCAN+rVV10's value. RPBE, without dispersion, has the same sign as r²SCAN+rVV10."}, "relaxed_poses_above_the_lowest_in_r²SCAN+rVV10_eV": "0.00, 0.00, 0.00, 0.08, 0.08, 0.76. These are the relaxations' own energies, before any search for a lower magnetic state.", "held_by": "8 bonds between its C and the face's W and 1 bond between its N and the face's W", "shortest_distances_Å": {"its C to the face's W": 2.15, "its N to the face's W": 2.28}, "its_most_stretched_bond": "C–C, by 7%", "states": {"the surface alone": {"bonded_neighbours_Å": {"W49": "10 W at 2.68 to 3.16", "W50": "10 W at 2.68 to 3.16"}, "bader_charges_e": {"W49": -0.06, "W50": -0.06}, "work_function_eV": 4.99, "d_band_centres_from_the_fermi_level_eV": {"W49": -0.2, "W50": -0.2}, "dipole_e_Å": 0.06}, "the free molecule": {"bonded_neighbours_Å": {"C67": "H75 1.08, C68 1.39, C66 1.40", "C69": "F70 1.35, C71 1.38, C68 1.38", "F70": "C69 1.35"}, "bader_charges_e": {"C67": -0.01, "C69": 0.51, "F70": -0.69}, "homo_lumo_gap_eV": {"r²SCAN+rVV10": 3.95}}, "the bound molecule": {"bonded_neighbours_Å": {"W49": "C69 2.15, C68 2.49, 10 W at 2.74 to 3.18", "W50": "C67 2.18, C68 2.47, 10 W at 2.72 to 3.22", "C67": "H75 1.09, C66 1.46, C68 1.47, W50 2.18", "C69": "F70 1.39, C68 1.46, C71 1.48, W49 2.15", "F70": "C69 1.39"}, "bader_charges_e": {"W49": 0.34, "W50": 0.34, "C67": -0.22, "C69": 0.33, "F70": -0.67, "sum over the atoms from the gas": -1.3}, "work_function_eV": 4.02, "dipole_e_Å": 0.66}}, "vibrations": {"method": "r²SCAN+rVV10, harmonic, with imaginary wavenumbers written as negative", "moving_atoms": "C6H6FN", "zero_point_energy_less_the_reactants_eV": -0.07, "wavenumbers_per_cm": [3540, 3451, 3141, 3116, 3097, 2881, 1610, 1422, 1370, 1343, 1288, 1272, 1201, 1157, 1091, 1074, 1030, 984, 970, 955, 896, 861, 767, 759, 700, 677, 626, 582, 556, 552, 521, 453, 433, 423, 348, 291, 262, 249, 193, 145, 124, 94]}, "positions_Å": "W49 3.63 5.15 12.71; W50 2.68 7.75 12.75; W53 6.45 5.16 12.66; W54 5.51 7.72 12.71; W55 4.54 10.33 12.73; N65 4.44 9.81 14.95; C66 4.31 8.38 14.80; C67 2.98 7.80 14.91; C68 2.89 6.34 14.77; C69 4.08 5.49 14.79; F70 4.09 4.52 15.79; C71 5.37 6.18 14.58; C72 5.51 7.60 14.90; H73 5.29 10.07 15.44; H74 3.63 10.23 15.40; H75 2.25 8.30 15.55; H76 2.00 5.89 15.20; H77 6.23 5.56 14.92; H78 6.38 7.98 15.42"}, "reactions": [{"sort": "scission of its N–H bond", "equation": "FC₆H₄NH₂ → C₆H₅FN* + H*, by N–H scission", "reacting_bonds": {"where_the_path's_search_began": "over one W atom", "bonds_to_break": ["N65–H74"], "pairs_that_the_search_drew_together": ["H74–W49", "N65–W49"]}, "outcome": "One saddle was found on the path.", "values": [{"quantity": "barrier, from the bound molecule to the highest saddle", "eV": {"r²SCAN+rVV10": 0.91, "optB88-vdW": 0.92, "rev-vdW-DF2": 0.89, "RPBE": 0.86, "r²SCAN+rVV10 on a finer k-mesh": 0.93}, "agreement": "The slab's 3 methods with dispersion span 0.03 eV, or 3% of r²SCAN+rVV10's value."}, {"quantity": "energy of the highest saddle, from the reactants apart", "eV": {"r²SCAN+rVV10": -2.63, "optB88-vdW": -1.86, "rev-vdW-DF2": -2.17, "RPBE": -0.31, "r²SCAN+rVV10 on a finer k-mesh": -2.54}, "agreement": "The slab's 3 methods with dispersion agree on the sign, and span 0.77 eV, or 29% of r²SCAN+rVV10's value. RPBE, without dispersion, has the same sign as r²SCAN+rVV10."}, {"quantity": "reaction energy with all the products on the surface, from the reactants apart", "eV": {"r²SCAN+rVV10": -3.78, "optB88-vdW": -2.97, "rev-vdW-DF2": -3.23, "RPBE": -1.37, "r²SCAN+rVV10 on a finer k-mesh": -3.68}, "agreement": "The slab's 3 methods with dispersion agree on the sign, and span 0.81 eV, or 21% of r²SCAN+rVV10's value. RPBE, without dispersion, has the same sign as r²SCAN+rVV10."}], "states": [{"state": "the path's start", "is": "a minimum", "energy_eV": -3.46, "lengths_Å": {"N65–H74": 1.01, "H74–W49": 2.8, "N65–W49": 2.25}, "bonded_neighbours_Å": {"W49": "N65 2.25, C66 2.61, 10 W at 2.71 to 3.19", "N65": "H73 1.01, H74 1.01, C66 1.42, W49 2.25", "H74": "N65 1.01"}, "bader_charges_e": {"W49": 0.24, "N65": -1.19, "H74": 0.43, "sum over the atoms from the gas": -1.2}, "work_function_eV": 3.98, "dipole_e_Å": 0.68, "other_bonds_since_the_reactants": "W49–C66, W52–C67, W52–C68, W53–C71, W53–C72, W56–C68, W56–C69 and W56–C71 formed"}, {"state": "the saddle", "is": "a saddle", "energy_eV": -2.63, "lengths_Å": {"N65–H74": 1.39, "H74–W49": 1.97, "N65–W49": 2.3}, "imaginary_wavenumber_per_cm": 1388, "bonded_neighbours_Å": {"W49": "H74 1.97, N65 2.30, C66 2.57, 10 W at 2.70 to 3.19", "N65": "H73 1.02, C66 1.37, W49 2.30", "H74": "W49 1.97"}, "bader_charges_e": {"W49": 0.28, "N65": -1.19, "H74": 0.02, "sum over the atoms from the gas": -1.45}, "work_function_eV": 4.44, "dipole_e_Å": 0.4, "other_bonds_since_the_reactants": "W49–C66, W52–C67, W52–C68, W53–C71, W53–C72, W56–C68, W56–C69 and W56–C71 formed"}, {"state": "the path's end", "is": "a minimum", "energy_eV": -3.78, "lengths_Å": {"N65–H74": 3.66, "H74–W49": 3.62, "N65–W49": 2.07}, "bonded_neighbours_Å": {"W49": "N65 2.07, C66 2.49, 10 W at 2.71 to 3.24", "N65": "H73 1.02, C66 1.38, W49 2.07", "H74": "W64 1.91, W60 2.04, W61 2.05"}, "bader_charges_e": {"W49": 0.43, "N65": -1.19, "H74": -0.5, "sum over the atoms from the gas": -2.0}, "work_function_eV": 4.45, "dipole_e_Å": 0.39, "other_bonds_since_the_reactants": "W49–C66, W52–C67, W52–C68, W53–C71, W53–C72, W56–C68, W56–C69, W56–C71 and 3 more formed"}], "vibrations_at_its_top": {"method": "r²SCAN+rVV10, harmonic, with imaginary wavenumbers written as negative", "moving_atoms": "C6H6FN", "zero_point_energy_less_the_reactants_eV": -0.28, "wavenumbers_per_cm": [3488, 3157, 3135, 3084, 3014, 1428, 1386, 1352, 1338, 1290, 1274, 1243, 1214, 1155, 1092, 1063, 999, 977, 898, 875, 804, 762, 750, 729, 715, 670, 637, 576, 553, 495, 437, 432, 409, 350, 287, 266, 255, 180, 134, 129, 90, -1391]}, "positions_Å": {"the saddle": "W49 3.62 5.18 12.73; W52 4.55 2.55 12.68; W53 6.39 5.17 12.72; W56 7.33 2.57 12.74; N65 3.52 4.97 15.01; C66 4.68 4.25 14.88; C67 4.57 2.82 14.89; C68 5.77 2.02 14.69; C69 7.11 2.61 14.85; F70 7.91 2.03 15.80; C71 7.17 4.08 14.78; C72 5.98 4.92 14.90; H73 3.64 5.94 15.29; H74 2.44 4.63 14.21; H75 3.72 2.39 15.42; H76 5.72 0.98 15.05; H77 8.10 4.49 15.18; H78 6.06 5.84 15.47", "the path's end": "W49 3.62 5.20 12.80; W52 4.54 2.57 12.71; W53 6.39 5.17 12.72; W56 7.33 2.58 12.74; W60 10.06 2.56 12.66; W61 0.88 5.17 12.65; W64 1.83 2.55 12.62; N65 3.64 5.13 14.87; C66 4.79 4.37 14.84; C67 4.63 2.93 14.89; C68 5.81 2.10 14.75; C69 7.16 2.66 14.85; F70 7.98 2.06 15.78; C71 7.26 4.13 14.76; C72 6.10 4.98 14.91; H73 3.78 6.04 15.32; H74 0.58 3.47 13.74; H75 3.76 2.55 15.42; H76 5.74 1.07 15.12; H77 8.22 4.51 15.13; H78 6.20 5.92 15.44"}}, {"sort": "scission of one of its C–H bonds", "equation": "FC₆H₄NH₂ → C₆H₅FN* + H*, by C–H scission", "reacting_bonds": {"where_the_path's_search_began": "at a C bonded to two C and one H, over one W atom", "bonds_to_break": ["C71–H77"], "pairs_that_the_search_drew_together": ["H77–W64", "C71–W64"]}, "outcome": "One saddle was found on the path.", "values": [{"quantity": "barrier, from the bound molecule to the highest saddle", "eV": {"r²SCAN+rVV10": 0.94, "optB88-vdW": 0.92, "rev-vdW-DF2": 0.87, "RPBE": 0.92, "r²SCAN+rVV10 on a finer k-mesh": 0.94}, "agreement": "The slab's 3 methods with dispersion span 0.07 eV, or 7% of r²SCAN+rVV10's value."}, {"quantity": "energy of the highest saddle, from the reactants apart", "eV": {"r²SCAN+rVV10": -2.6, "optB88-vdW": -1.86, "rev-vdW-DF2": -2.19, "RPBE": -0.25, "r²SCAN+rVV10 on a finer k-mesh": -2.53}, "agreement": "The slab's 3 methods with dispersion agree on the sign, and span 0.74 eV, or 28% of r²SCAN+rVV10's value. RPBE, without dispersion, has the same sign as r²SCAN+rVV10."}, {"quantity": "reaction energy with all the products on the surface, from the reactants apart", "eV": {"r²SCAN+rVV10": -3.68, "optB88-vdW": -2.84, "rev-vdW-DF2": -3.15, "RPBE": -1.22, "r²SCAN+rVV10 on a finer k-mesh": -3.6}, "agreement": "The slab's 3 methods with dispersion agree on the sign, and span 0.84 eV, or 23% of r²SCAN+rVV10's value. RPBE, without dispersion, has the same sign as r²SCAN+rVV10."}], "states": [{"state": "the saddle", "is": "a saddle", "energy_eV": -2.6, "lengths_Å": {"C71–H77": 1.64, "H77–W64": 1.82, "C71–W64": 2.17}, "imaginary_wavenumber_per_cm": 1176, "bonded_neighbours_Å": {"W64": "H77 1.82, C71 2.17, 10 W at 2.63 to 3.23", "C71": "C72 1.47, C69 1.48, W64 2.17, W61 2.34, W60 2.63", "H77": "W64 1.82"}, "bader_charges_e": {"W64": 0.33, "C71": -0.46, "H77": -0.13, "sum over the atoms from the gas": -1.56}, "work_function_eV": 4.09, "dipole_e_Å": 0.61, "other_bonds_since_the_reactants": "W57–C67, W57–C68, W60–C68, W60–C69, W60–C71, W61–C66, W61–C71, W61–C72 and 1 more formed"}, {"state": "the path's end", "is": "a minimum", "energy_eV": -3.68, "lengths_Å": {"C71–H77": 2.65, "H77–W64": 2.02, "C71–W64": 2.13}, "bonded_neighbours_Å": {"W64": "H77 2.02, C71 2.13, 10 W at 2.68 to 3.27", "C71": "C69 1.47, C72 1.49, W64 2.13, W61 2.41, W60 2.49", "H77": "W52 1.90, W64 2.02, W49 2.05"}, "bader_charges_e": {"W64": 0.5, "C71": -0.54, "H77": -0.48, "sum over the atoms from the gas": -1.99}, "work_function_eV": 4.12, "dipole_e_Å": 0.6, "other_bonds_since_the_reactants": "W49–H77, W52–H77, W57–C67, W57–C68, W60–C68, W60–C69, W60–C71, W61–C66 and 3 more formed"}]}], "rates": {"about": "Rates are by transition-state theory, from each named method's energies on r²SCAN+rVV10's structures, with a value for each temperature. The spread is the range of the methods' logarithms. rev-vdW-DF2 and optB88-vdW are close kin, so their agreement shows little. Gases are ideal, with their translation, rigid rotation, symmetry number and spin. Calculated vibrations are r²SCAN+rVV10's harmonic ones, of the whole molecule and of the surface's light atoms that it engages. A small imaginary one counts as real, and any under 50 cm⁻¹ is raised to that. Estimated vibrations come from a rule of ours, which turns a gas's rigid motions into soft vibrations and is fitted to calculated ones, so their prefactors are only typical ones. On 919 calculated states, most of them outside that fit, it misses the free energy's thermal part by 12% on average (about 13-fold in a rate at 280 °C), and by far more with bulky ligands, so it's shifted to match a like calculated state where there is one. Every site is taken to cover 0.2 nm², to match the calculated one, to ignore its neighbours and to trap each molecule that strikes it while it's empty. Desorption follows from that by detailed balance. “At once” marks a constant over kT/h, about 10¹³ s⁻¹, where this theory fails and no spread is given. A reaction's rate is how fast an unreacted site is converted for good, if that were its only reaction. A product can fall back until its by-product leaves, or until a further step uses it up, which is assumed to take a second. Only the time that a site spends unreacted is counted, so a rate can exceed that step's. An H atom that splits off an arriving molecule on a metal is assumed not to return. The rate includes the wait for a molecule, so it can't exceed the collisions, and methods that all reach that limit may still differ on the barrier. Tunnelling, other conformers and a weakly bound molecule's free gliding are left out, so the spread isn't the whole error. These are single steps on an ideal face, and not rates of growth.", "celsius": [150, 250, 350, 450], "gas_pressure_Pa": 10, "log10_collisions_with_a_site_per_second": [4.4, 4.3, 4.3, 4.3], "the_whole_molecule": {"vibrations": "calculated", "entropy_of_adsorption_J_per_mol_K_at_250_C_and_1_bar": -220, "desorption": {"log10_prefactor_per_second_at_250_C": 19.6, "arrhenius_activation_energy_eV_at_250_C": {"r²SCAN+rVV10": 3.55, "rev-vdW-DF2": 3.08, "optB88-vdW": 2.79}, "log10_rate_constant_per_second": {"r²SCAN+rVV10": [-22.7, -14.6, -9.1, -5.2], "rev-vdW-DF2": [-17.0, -10.0, -5.3, -1.9], "optB88-vdW": [-13.7, -7.3, -3.0, 0.1], "spread": [9.0, 7.3, 6.1, 5.3]}}, "log10_share_of_sites_taken_if_it_did_not_react": {"r²SCAN+rVV10": [0.0, 0.0, 0.0, 0.0], "rev-vdW-DF2": [0.0, 0.0, 0.0, 0.0], "optB88-vdW": [0.0, 0.0, 0.0, 0.0], "spread": [0.0, 0.0, 0.0, 0.0]}}, "reactions": [{"equation": "FC₆H₄NH₂ → C₆H₅FN* + H*, by N–H scission", "note": "By r²SCAN+rVV10 at 250 °C its H could return within a second, so its rate holds only if that H is carried off.", "vibrations": "calculated", "over_its_transition_state_from_the_bound_molecule": {"log10_prefactor_per_second_at_250_C": 13.5, "arrhenius_activation_energy_eV_at_250_C": {"r²SCAN+rVV10": 0.74, "rev-vdW-DF2": 0.73, "optB88-vdW": 0.75}, "log10_rate_constant_per_second": {"r²SCAN+rVV10": [4.6, 6.3, 7.5, 8.3], "rev-vdW-DF2": [4.8, 6.5, 7.6, 8.4], "optB88-vdW": [4.5, 6.2, 7.4, 8.3], "spread": [0.3, 0.3, 0.2, 0.1]}}, "log10_reverse_rate_constant_per_second": {"r²SCAN+rVV10": [-0.1, 2.4, 4.2, 5.5], "rev-vdW-DF2": [0.8, 3.2, 4.9, 6.1], "optB88-vdW": [0.3, 2.8, 4.5, 5.7], "spread": [0.9, 0.8, 0.7, 0.6]}, "log10_chance_that_a_colliding_molecule_reacts_before_it_leaves": {"r²SCAN+rVV10": [0.0, 0.0, 0.0, 0.0], "rev-vdW-DF2": [0.0, 0.0, 0.0, 0.0], "optB88-vdW": [0.0, 0.0, 0.0, 0.0], "spread": [0.0, 0.0, 0.0, 0.0]}, "log10_rate_per_site_per_second_if_it_were_the_only_reaction": {"r²SCAN+rVV10": [4.2, 4.3, 4.3, 4.3], "rev-vdW-DF2": [4.3, 4.3, 4.3, 4.3], "optB88-vdW": [4.2, 4.3, 4.3, 4.3], "spread": [0.1, 0.0, 0.0, 0.0]}}, {"equation": "FC₆H₄NH₂ → C₆H₅FN* + H*, by C–H scission", "note": "By r²SCAN+rVV10 at 250 °C its H could return within a second, so its rate holds only if that H is carried off.", "vibrations": "calculated and estimated", "over_its_transition_state_from_the_bound_molecule": {"log10_prefactor_per_second_at_250_C": 13.6, "log10_rate_constant_per_second": {"r²SCAN+rVV10": [3.9, 5.8, 7.0, 7.9], "rev-vdW-DF2": [4.8, 6.4, 7.6, 8.4], "optB88-vdW": [4.2, 6.0, 7.2, 8.1], "spread": [0.9, 0.6, 0.6, 0.5]}}, "log10_rate_per_site_per_second_if_it_were_the_only_reaction": {"r²SCAN+rVV10": [3.8, 4.3, 4.3, 4.3], "rev-vdW-DF2": [4.2, 4.3, 4.3, 4.3], "optB88-vdW": [4.0, 4.3, 4.3, 4.3], "spread": [0.4, 0.0, 0.0, 0.0]}}]}, "run_times": ["placing of the adsorbate's starts, by geometry alone: 3 s on 4 vCPUs (AMD EPYC).", "relaxations with a learned potential, and not DFT, 2 runs (78 atoms): 3 to 34 s each on one shared H100.", "anneals by molecular dynamics, and relaxations with a learned potential, and not DFT, 3 runs (78 atoms): 24 to 56 s each on one shared H100.", "search for poses with the learned potential PET-MAD-S 1.6.0 and D3 (78 atoms): 1,019 s on 16 vCPUs (AMD EPYC).", "r²SCAN+rVV10 relaxation, with the learned potential PET-MAD choosing the steps, 8 runs (64 to 78 atoms): 158 to 895 s each on 16 vCPUs (AMD EPYC, Intel Xeon).", "r²SCAN+rVV10 single point, with a search for lower electronic states, 9 runs (64 to 78 atoms): 608 to 2,813 s each on 16 vCPUs (AMD EPYC, Intel Xeon).", "r²SCAN+rVV10 relaxation of a molecule in the DFT code, with the learned potential PET-MAD choosing the steps (14 atoms): 34 s on 8 vCPUs (AMD EPYC).", "r²SCAN+rVV10 single point of a molecule in the DFT code, with a search for lower electronic states, 2 runs (14 atoms): 46 to 95 s each on 8 vCPUs (AMD EPYC, Intel Xeon).", "search for the step's paths with the learned potential PET-MAD and D3(BJ), 2 runs (78 atoms): 728 to 1,454 s each on 16 vCPUs (AMD EPYC).", "r²SCAN+rVV10 search for saddles and their ends in the DFT code, with the learned potential PET-MAD choosing the steps, 2 runs (78 atoms): 2,381 to 3,414 s each on 32 vCPUs (AMD EPYC, Intel Xeon).", "rev-vdW-DF2 single point of a molecule in the DFT code, with a search for lower electronic states (14 atoms): 40 s on 8 vCPUs (Intel Xeon).", "optB88-vdW single point of a molecule in the DFT code, with a search for lower electronic states (14 atoms): 45 s on 8 vCPUs (Intel Xeon).", "RPBE single point of a molecule in the DFT code, with a search for lower electronic states (14 atoms): 59 s on 8 vCPUs (Intel Xeon).", "rev-vdW-DF2 single point, with a search for lower electronic states, 2 runs (64 to 78 atoms): 315 to 442 s each on 16 vCPUs (AMD EPYC).", "optB88-vdW single point, with a search for lower electronic states, 2 runs (64 to 78 atoms): 448 to 688 s each on 16 vCPUs (AMD EPYC, Intel Xeon).", "RPBE single point, with a search for lower electronic states, 2 runs (64 to 78 atoms): 442 to 1,172 s each on 16 vCPUs (AMD EPYC, Intel Xeon).", "a run of the DFT code that needed more memory (64 atoms): 888 s on 32 vCPUs (AMD EPYC).", "r²SCAN+rVV10 single point, with a search for lower electronic states, 2 runs (64 to 78 atoms): 763 to 1,786 s each on 60 vCPUs (Intel Xeon).", "rev-vdW-DF2 single points on 3 structures in the DFT code, with a search for lower electronic states, 2 runs (78 atoms): 1,251 to 3,114 s each on 16 vCPUs (AMD EPYC, Intel Xeon).", "optB88-vdW single points on 3 structures in the DFT code, with a search for lower electronic states, 2 runs (78 atoms): 2,059 to 2,457 s each on 16 vCPUs (Intel Xeon).", "RPBE single points on 3 structures in the DFT code, with a search for lower electronic states, 2 runs (78 atoms): 1,201 to 3,180 s each on 16 vCPUs (AMD EPYC, Intel Xeon).", "r²SCAN+rVV10 single points on 3 structures in the DFT code, with a search for lower electronic states, 2 runs (78 atoms): 2,366 to 2,794 s each on 60 vCPUs (AMD EPYC).", "r²SCAN+rVV10 force constants by finite differences in the DFT code, 4 runs (78 atoms): 9,287 to 13,101 s each on 16 vCPUs (Intel Xeon).", "r²SCAN+rVV10 force constants by finite differences in the DFT code (14 atoms): 1,684 s on 8 vCPUs (Intel Xeon)."]}